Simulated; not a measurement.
{"material": "ZrC on CdS(000-1)", "family": "semiconductors under one contact", "design": {"semiconductor": "CdS", "face": "(000-1)", "contact": "ZrC"}, "name": "ZrC on CdS(000-1)", "semiconductor": "CdS", "semiconductor_face": "(000-1)", "contact": "ZrC", "contact_structure": "rock salt", "contact_space_group": "Fm-3m", "spin": "none, so any magnetic order is left out", "terminating_element": null, "segregated_element": null, "method": "Periodic cells of alternating semiconductor and contact, each with two interfaces and its own orientation of the contact, which takes the strain. The learned potential PET-MAD chose each cell's endings and arrangement. Our DFT code then relaxed all but the semiconductor's middle in r²SCAN (PAW, 480 eV). A barrier joins r²SCAN's Fermi level to the bulk's HSE06 band edges through the electrostatic potential in that middle, with spin–orbit coupling in the valence edge. It is the named face's, and the interface energy is the mean of that face's and the opposite one's. The interface energy is against the bulk semiconductor and the strained contact, whose strain energy is the learned potential's, at the chemical potentials given, which are in the middle of any range that is left free, and against the pure element for any added atoms. That with no reservoir has each cell at the potentials that favour it least, of those that the two crystals allow. A relaxation has settled once its forces are under 0.12 eV/Å and the next step promises under 0.03 eV, or once they are under 0.35 eV/Å and two steps have gained under 0.03 eV.", "check_against_measurements": {"summary": "The calculated electron barriers were compared with 84 published values, for cleanly laid metals and a few silicides on 16 semiconductors, and their difference between two semiconductors under one contact was 0.42 eV off (root mean square), or 0.38 eV without two partly finished cases. Diamond, SiC, GaN and ZnO were then set aside, as their barriers had been 0.6 to 1.2 eV off in separate checks of changing the contact, and on the other eleven it was 0.30 eV off, against 0.58 eV for predicting none, with barriers that were 0.16 eV too low on average, and nearly 0.4 eV on ZnS, ZnTe and CdTe. The difference between two contacts on one III–V crystal was worse than predicting none, and so was that between two nitrides or other such compounds on Si or Ge. On Ge, counting a later comparison, six of the seven contacts that were calculated under 0.35 eV measure 0.49 to 0.60. The ordered alloys, InAs, GaSb, AlSb, AlP, BP, BAs, BeTe, CdSe, the polar faces of CdS, compound contacts on any of these but Si and Ge, hole barriers, interface energies and the effect of changing the face are unchecked.", "properties": {"electron barrier": {"bar": "missed, with an error in a change of 0.42 eV, against a bar of 0.40 and 1.50 for predicting no change, once two partly finished cases are counted", "least_change_taken_as_resolved": "0.45 eV"}}, "failed": {"a barrier's change between two contacts on one III–V crystal": "an error in a change of 0.22 eV, against a bar of 0.40 and 0.17 for predicting no change", "a barrier's change between two nitrides or other such compounds on Si or Ge": "an error in a change of 0.36 eV, against a bar of 0.40 and 0.26 for predicting no change"}}, "notes": ["on this polar face the barrier is rough, as the potential's slope in the semiconductor's middle is followed in a straight line to the face", "every interface is clean and at 0 K; the search lets the outer 3 to 4 Å of each crystal mix, which for a reactive metal can take up most or all of the contact, as that may be only 11 Å thick", "the search is short and can miss the lowest arrangement, and the barriers have no image lowering or band bending", "the k-mesh is shifted to leave out the zone's centre, so states at a band's very edge aren't sampled; a negative barrier means that the Fermi level lies in the band, and its size is rough", "VASP supplied the band edges' small steps from the k-mesh to the true extrema, and the spin–orbit shift", "the search could add or remove outer atoms, so the element that meets the contact needn't be the one that usually ends this face"], "caution": "Some of these results are doubtful; see the notes after them.", "electron_barrier_eV": -0.14, "hole_barrier_eV": 2.31, "hse06_band_gap_eV": 2.16, "interface_energy_J_per_m2": -0.64, "interface_energy_with_no_reservoir_J_per_m2": 1.01, "values_are": "means over the cells", "cells_without_a_result": 0, "barrier_standard_error_eV": 0.14, "barrier_standard_error_is": "from the 0.14 eV by which such a contact's cells usually scatter", "chemical_potentials_against_the_elements_eV": {"Cd": -0.81, "S": -0.81, "Zr": -1.07, "C": -1.07}, "cells": [{"contact_face": "(111)", "contact_strains_percent": [-4.4, -4.4], "area_angstrom2": 105.4, "formula": "C48Cd48S59Zr60", "electron_barrier_eV": -0.14, "hole_barrier_eV": 2.31, "interface_energy_J_per_m2": -0.64, "rough_electron_barrier_at_the_opposite_face_eV": 0.42, "k_mesh": [4, 4, 1], "largest_force_eV_per_angstrom": 0.092, "relaxation_settled": true, "thickest_mixed_layer_angstrom": 0.0, "contact_atoms": 108, "contact_atoms_over_3.6_angstrom_from_the_semiconductors": 61, "structure_from_the_learned_potential": {"lattice_angstrom": [[8.341, 7.223, 0.0], [-10.426, 3.612, 0.0], [-2.638, -2.651, 38.26]], "species": ["Zr", "Zr", "Zr", "Zr", "Zr", "Zr", "Zr", "Zr", "Zr", "Zr", "Zr", "Zr", "C", "C", "C", "C", "C", "C", "C", "C", "C", "C", "C", "C", "Zr", "Zr", "Zr", "Zr", "Zr", "Zr", "Zr", "Zr", "Zr", "Zr", "Zr", "Zr", "S", "S", "S", "S", "S", "S", "S", "S", "S", "Cd", "Cd", "Cd", "Cd", "Cd", "Cd", "Cd", "S", "S", "S", "S", "S", "S", "S", "Cd", "Cd", "Cd", "Cd", "Cd", "Cd", "Cd", "S", "S", "S", "S", "S", "S", "S", "Cd", "Cd", "Cd", "Cd", "Cd", "Cd", "Cd", "S", "S", "S", "S", "S", "S", "S", "Cd", "Cd", "Cd", "Cd", "Cd", "Cd", "Cd", "S", "S", "S", "S", "S", "S", "S", "Cd", "Cd", "Cd", "Cd", "Cd", "Cd", "Cd", "S", "S", "S", "S", "S", "S", "S", "Cd", "Cd", "Cd", "Cd", "Cd", "Cd", "Cd", "S", "S", "S", "S", "S", "S", "S", "Cd", "Cd", "Cd", "Cd", "Cd", "Cd", "S", "S", "S", "S", "S", "S", "S", "S", "Zr", "Zr", "Zr", "Zr", "Zr", "Zr", "Zr", "Zr", "Zr", "Zr", "Zr", "Zr", "C", "C", "C", "C", "C", "C", "C", "C", "C", "C", "C", "C", "Zr", "Zr", "Zr", "Zr", "Zr", "Zr", "Zr", "Zr", "Zr", "Zr", "Zr", "Zr", "C", "C", "C", "C", "C", "C", "C", "C", "C", "C", "C", "C", "Zr", "Zr", "Zr", "Zr", "Zr", "Zr", "Zr", "Zr", "Zr", "Zr", "Zr", "Zr", "C", "C", "C", "C", "C", "C", "C", "C", "C", "C", "C", "C"], "cartesian_positions_angstrom": [[4.522, 5.421, -15.874], [2.435, 7.82, -15.873], [-2.785, 1.205, -15.874], [-4.869, 3.608, -15.864], [1.397, 4.811, -15.865], [-2.78, 9.637, -15.865], [-7.997, 3.012, -15.865], [0.353, 1.808, -15.866], [-6.95, 6.014, -15.866], [-0.697, 7.22, -15.855], [-1.737, 4.218, -15.855], [-3.817, 6.62, -15.855], [5.911, 6.637, -14.453], [-4.533, 1.796, -14.452], [2.796, 6.006, -14.452], [-6.609, 4.192, -14.439], [-9.741, 3.626, -14.439], [1.759, 3.009, -14.439], [0.71, 8.439, -14.372], [-1.383, 2.386, -14.371], [-5.578, 7.225, -14.372], [-0.349, 5.413, -14.339], [-3.473, 4.817, -14.338], [-2.427, 7.821, -14.338], [1.064, 6.633, -13.176], [-3.127, 2.986, -13.176], [-4.187, 8.439, -13.178], [-1.03, 9.045, -13.172], [-5.23, 5.417, -13.171], [0.01, 3.597, -13.172], [-6.203, 2.435, -13.129], [3.082, 4.244, -13.131], [-1.044, 0.545, -13.13], [4.172, 7.222, -13.09], [-8.34, 4.815, -13.075], [-2.084, 6.02, -13.022], [-4.038, 6.688, -11.324], [-1.685, 3.991, -11.324], [-0.528, 7.378, -11.323], [-6.53, 4.232, -11.321], [1.689, 3.066, -11.323], [-9.751, 3.541, -11.322], [2.661, 6.053, -11.297], [-4.429, 1.897, -11.297], [5.944, 6.5, -11.297], [4.176, 7.229, -9.222], [2.127, 3.613, -8.828], [-6.272, 3.588, -8.827], [-0.011, 0.038, -8.826], [-4.186, 7.213, -8.757], [-2.056, 3.61, -8.755], [-0.0, 7.254, -8.757], [-2.121, 1.19, -8.092], [4.178, 4.866, -8.092], [2.126, 8.407, -8.092], [-2.114, 8.455, -8.047], [-4.17, 4.781, -8.047], [0.042, 4.836, -8.048], [-8.337, 4.82, -8.01], [-8.341, 4.816, -5.5], [4.17, 4.816, -5.5], [-4.17, 4.816, -5.5], [-2.085, 8.427, -5.5], [-2.085, 1.204, -5.5], [0.0, 4.816, -5.5], [2.085, 8.427, -5.5], [-6.256, 3.612, -4.666], [-4.17, 7.223, -4.666], [-2.085, 3.612, -4.666], [0.0, 7.223, -4.666], [0.0, 0.0, -4.666], [2.085, 3.612, -4.666], [4.17, 7.223, -4.666], [-6.256, 3.612, -2.112], [-4.17, 7.223, -2.112], [-2.085, 3.612, -2.112], [0.0, 7.223, -2.112], [0.0, 0.0, -2.112], [2.085, 3.612, -2.112], [4.17, 7.223, -2.112], [-8.341, 4.816, -1.277], [4.17, 4.816, -1.277], [-4.17, 4.816, -1.277], [-2.085, 8.427, -1.277], [-2.085, 1.204, -1.277], [0.0, 4.816, -1.277], [2.085, 8.427, -1.277], [-8.341, 4.816, 1.277], [4.17, 4.816, 1.277], [-4.17, 4.816, 1.277], [-2.085, 8.427, 1.277], [-2.085, 1.204, 1.277], [0.0, 4.816, 1.277], [2.085, 8.427, 1.277], [-6.256, 3.612, 2.112], [-4.17, 7.223, 2.112], [-2.085, 3.612, 2.112], [0.0, 7.223, 2.112], [0.0, 0.0, 2.112], [2.085, 3.612, 2.112], [4.17, 7.223, 2.112], [-6.256, 3.612, 4.666], [-4.17, 7.223, 4.666], [-2.085, 3.612, 4.666], [0.0, 7.223, 4.666], [0.0, 0.0, 4.666], [2.085, 3.612, 4.666], [4.17, 7.223, 4.666], [-8.341, 4.816, 5.5], [4.17, 4.816, 5.5], [-4.17, 4.816, 5.5], [-2.085, 8.427, 5.5], [-2.085, 1.204, 5.5], [0.0, 4.816, 5.5], [2.085, 8.427, 5.5], [-8.402, 4.58, 7.959], [-1.931, 8.546, 7.994], [-1.934, 1.21, 8.026], [4.162, 5.014, 8.021], [-0.122, 4.864, 8.031], [2.14, 8.365, 8.098], [-4.282, 4.643, 8.116], [-4.157, 7.217, 8.423], [2.078, 3.576, 8.432], [-2.081, 10.815, 9.038], [4.314, 7.333, 9.051], [-0.012, 7.198, 9.062], [-2.1, 3.622, 9.066], [-6.397, 3.49, 9.083], [-4.008, 8.072, 10.646], [1.875, 2.852, 10.69], [5.171, 7.902, 11.474], [-7.369, 2.91, 11.478], [-0.329, 7.089, 11.589], [-1.821, 3.807, 11.589], [4.62, 5.199, 12.263], [0.34, 1.56, 12.274], [-6.746, 5.703, 12.28], [1.308, 4.73, 12.284], [-2.58, 9.391, 12.289], [-3.433, 6.239, 12.31], [2.475, 7.647, 12.318], [-4.649, 3.312, 12.337], [-5.409, 6.978, 14.077], [-9.582, 3.373, 14.076], [1.87, 2.773, 14.076], [2.902, 5.784, 14.078], [6.047, 6.351, 14.111], [-2.266, 7.584, 14.137], [-1.263, 2.146, 14.14], [-6.432, 3.994, 14.152], [-4.396, 1.564, 14.157], [-3.335, 4.553, 14.171], [-0.236, 5.176, 14.167], [0.852, 8.211, 14.173], [3.274, 3.964, 15.34], [-0.886, 0.354, 15.349], [-8.203, 4.586, 15.355], [0.123, 3.364, 15.357], [-4.022, 8.181, 15.359], [1.171, 6.379, 15.369], [4.304, 6.957, 15.374], [-5.066, 5.176, 15.385], [-0.894, 8.805, 15.388], [-6.111, 2.162, 15.401], [-2.983, 2.749, 15.41], [-1.948, 5.777, 15.419], [4.658, 5.167, 16.83], [-2.634, 9.392, 16.837], [0.49, 1.562, 16.835], [-6.81, 5.783, 16.839], [1.532, 4.569, 16.838], [-2.638, 0.947, 16.848], [-7.852, 2.78, 16.849], [-3.679, 6.382, 16.854], [2.576, 7.574, 16.856], [-0.553, 6.988, 16.86], [-1.598, 3.964, 16.863], [-4.721, 3.366, 16.868], [1.878, 2.765, 18.206], [6.049, 6.37, 18.211], [2.922, 5.768, 18.208], [-0.201, 5.174, 18.216], [-3.331, 4.571, 18.225], [-1.249, 2.156, 18.215], [-4.373, 1.556, 18.218], [0.841, 8.188, 18.22], [-2.288, 7.584, 18.217], [-5.421, 6.976, 18.215], [-6.46, 3.974, 18.22], [-9.589, 3.371, 18.208], [1.188, 6.38, 19.619], [-2.986, 2.765, 19.627], [-6.109, 2.168, 19.626], [-0.898, 8.791, 19.621], [-4.027, 8.182, 19.618], [-1.94, 5.778, 19.625], [-5.069, 5.174, 19.625], [-8.198, 4.575, 19.62], [-0.902, 0.357, 19.618], [4.314, 6.977, 19.62], [3.271, 3.968, 19.615], [0.142, 3.367, 19.617], [1.534, 4.57, 21.013], [-2.645, 0.962, 21.027], [2.582, 7.589, 21.025], [-0.549, 6.981, 21.02], [-3.679, 6.366, 21.028], [-1.603, 3.967, 21.026], [-4.721, 3.366, 21.05], [-7.84, 2.77, 21.028], [-2.636, 9.385, 21.019], [4.662, 5.169, 21.018], [-6.802, 5.765, 21.025], [0.489, 1.559, 21.018]]}, "structure_relaxed_in_r2scan": {"lattice_angstrom": [[8.341, 7.223, 0.0], [-10.426, 3.612, 0.0], [-2.639, -2.657, 38.211]], "species": ["Zr", "Zr", "Zr", "Zr", "Zr", "Zr", "Zr", "Zr", "Zr", "Zr", "Zr", "Zr", "C", "C", "C", "C", "C", "C", "C", "C", "C", "C", "C", "C", "Zr", "Zr", "Zr", "Zr", "Zr", "Zr", "Zr", "Zr", "Zr", "Zr", "Zr", "Zr", "S", "S", "S", "S", "S", "S", "S", "S", "S", "Cd", "Cd", "Cd", "Cd", "Cd", "Cd", "Cd", "S", "S", "S", "S", "S", "S", "S", "Cd", "Cd", "Cd", "Cd", "Cd", "Cd", "Cd", "S", "S", "S", "S", "S", "S", "S", "Cd", "Cd", "Cd", "Cd", "Cd", "Cd", "Cd", "S", "S", "S", "S", "S", "S", "S", "Cd", "Cd", "Cd", "Cd", "Cd", "Cd", "Cd", "S", "S", "S", "S", "S", "S", "S", "Cd", "Cd", "Cd", "Cd", "Cd", "Cd", "Cd", "S", "S", "S", "S", "S", "S", "S", "Cd", "Cd", "Cd", "Cd", "Cd", "Cd", "Cd", "S", "S", "S", "S", "S", "S", "S", "Cd", "Cd", "Cd", "Cd", "Cd", "Cd", "S", "S", "S", "S", "S", "S", "S", "S", "Zr", "Zr", "Zr", "Zr", "Zr", "Zr", "Zr", "Zr", "Zr", "Zr", "Zr", "Zr", "C", "C", "C", "C", "C", "C", "C", "C", "C", "C", "C", "C", "Zr", "Zr", "Zr", "Zr", "Zr", "Zr", "Zr", "Zr", "Zr", "Zr", "Zr", "Zr", "C", "C", "C", "C", "C", "C", "C", "C", "C", "C", "C", "C", "Zr", "Zr", "Zr", "Zr", "Zr", "Zr", "Zr", "Zr", "Zr", "Zr", "Zr", "Zr", "C", "C", "C", "C", "C", "C", "C", "C", "C", "C", "C", "C"], "cartesian_positions_angstrom": [[4.518, 5.427, -15.872], [2.445, 7.828, -15.873], [-2.78, 1.199, -15.87], [-4.864, 3.612, -15.883], [1.399, 4.816, -15.883], [-2.781, 9.637, -15.884], [-7.991, 3.02, -15.867], [0.356, 1.802, -15.866], [-6.955, 6.019, -15.867], [-0.693, 7.225, -15.871], [-1.735, 4.215, -15.868], [-3.82, 6.624, -15.87], [5.909, 6.645, -14.43], [-4.533, 1.792, -14.434], [2.808, 6.011, -14.429], [-6.613, 4.191, -14.417], [-9.742, 3.636, -14.414], [1.768, 3.012, -14.421], [0.698, 8.433, -14.359], [-1.384, 2.408, -14.367], [-5.56, 7.224, -14.364], [-0.348, 5.418, -14.351], [-3.471, 4.823, -14.353], [-2.425, 7.822, -14.353], [1.059, 6.628, -13.178], [-3.126, 2.996, -13.181], [-4.18, 8.439, -13.178], [-1.038, 9.039, -13.173], [-5.218, 5.419, -13.176], [0.009, 3.602, -13.178], [-6.192, 2.445, -13.137], [3.07, 4.249, -13.134], [-1.042, 0.537, -13.13], [4.171, 7.23, -13.085], [-8.338, 4.822, -13.08], [-2.082, 6.022, -13.066], [-4.028, 6.683, -11.327], [-1.683, 4.004, -11.331], [-0.531, 7.375, -11.326], [-6.521, 4.24, -11.312], [1.676, 3.058, -11.309], [-9.742, 3.528, -11.31], [2.646, 6.053, -11.283], [-4.409, 1.903, -11.282], [5.947, 6.477, -11.282], [4.175, 7.228, -9.254], [2.116, 3.616, -8.845], [-6.264, 3.592, -8.846], [-0.008, 0.027, -8.844], [-4.188, 7.227, -8.786], [-2.07, 3.599, -8.786], [0.014, 7.246, -8.784], [-2.118, 1.187, -8.075], [4.174, 4.864, -8.074], [2.127, 8.409, -8.074], [-2.106, 8.443, -8.03], [-4.166, 4.792, -8.031], [0.026, 4.834, -8.031], [-8.336, 4.82, -7.992], [-8.341, 4.816, -5.5], [4.17, 4.816, -5.5], [-4.17, 4.816, -5.5], [-2.085, 8.427, -5.5], [-2.085, 1.204, -5.5], [0.0, 4.816, -5.5], [2.085, 8.427, -5.5], [-6.256, 3.612, -4.666], [-4.17, 7.223, -4.666], [-2.085, 3.612, -4.666], [0.0, 7.223, -4.666], [0.0, 0.0, -4.666], [2.085, 3.612, -4.666], [4.17, 7.223, -4.666], [-6.256, 3.612, -2.112], [-4.17, 7.223, -2.112], [-2.085, 3.612, -2.112], [0.0, 7.223, -2.112], [0.0, 0.0, -2.112], [2.085, 3.612, -2.112], [4.17, 7.223, -2.112], [-8.341, 4.816, -1.277], [4.17, 4.816, -1.277], [-4.17, 4.816, -1.277], [-2.085, 8.427, -1.277], [-2.085, 1.204, -1.277], [0.0, 4.816, -1.277], [2.085, 8.427, -1.277], [-8.341, 4.816, 1.277], [4.17, 4.816, 1.277], [-4.17, 4.816, 1.277], [-2.085, 8.427, 1.277], [-2.085, 1.204, 1.277], [0.0, 4.816, 1.277], [2.085, 8.427, 1.277], [-6.256, 3.612, 2.112], [-4.17, 7.223, 2.112], [-2.085, 3.612, 2.112], [0.0, 7.223, 2.112], [0.0, 0.0, 2.112], [2.085, 3.612, 2.112], [4.17, 7.223, 2.112], [-6.256, 3.612, 4.666], [-4.17, 7.223, 4.666], [-2.085, 3.612, 4.666], [0.0, 7.223, 4.666], [0.0, 0.0, 4.666], [2.085, 3.612, 4.666], [4.17, 7.223, 4.666], [-8.341, 4.816, 5.5], [4.17, 4.816, 5.5], [-4.17, 4.816, 5.5], [-2.085, 8.427, 5.5], [-2.085, 1.204, 5.5], [0.0, 4.816, 5.5], [2.085, 8.427, 5.5], [-8.398, 4.586, 7.97], [-1.939, 8.538, 8.002], [-1.946, 1.196, 8.035], [4.159, 5.001, 8.03], [-0.123, 4.862, 8.04], [2.137, 8.372, 8.111], [-4.275, 4.649, 8.133], [-4.159, 7.217, 8.44], [2.069, 3.567, 8.443], [-2.082, 10.81, 9.038], [4.303, 7.32, 9.04], [-0.013, 7.201, 9.05], [-2.096, 3.609, 9.054], [-6.393, 3.503, 9.076], [-3.999, 8.075, 10.676], [1.873, 2.857, 10.721], [5.201, 7.918, 11.502], [-7.395, 2.909, 11.512], [-0.329, 7.119, 11.613], [-1.841, 3.763, 11.612], [4.62, 5.205, 12.285], [0.334, 1.562, 12.294], [-6.74, 5.701, 12.291], [1.296, 4.729, 12.306], [-2.55, 9.399, 12.307], [-3.394, 6.23, 12.316], [2.47, 7.642, 12.333], [-4.635, 3.304, 12.34], [-5.406, 6.978, 14.094], [-9.587, 3.368, 14.123], [1.888, 2.766, 14.107], [2.919, 5.784, 14.112], [6.043, 6.349, 14.134], [-2.27, 7.583, 14.166], [-1.251, 2.153, 14.178], [-6.429, 3.997, 14.172], [-4.394, 1.572, 14.173], [-3.335, 4.551, 14.195], [-0.223, 5.172, 14.208], [0.86, 8.199, 14.198], [3.272, 3.964, 15.367], [-0.868, 0.368, 15.367], [-8.198, 4.586, 15.375], [0.121, 3.368, 15.382], [-4.006, 8.193, 15.371], [1.163, 6.38, 15.394], [4.311, 6.962, 15.396], [-5.061, 5.161, 15.401], [-0.896, 8.805, 15.401], [-6.104, 2.145, 15.409], [-2.985, 2.753, 15.422], [-1.948, 5.781, 15.43], [4.662, 5.164, 16.853], [-2.637, 9.382, 16.874], [0.494, 1.555, 16.874], [-6.804, 5.782, 16.86], [1.55, 4.564, 16.871], [-2.64, 0.943, 16.872], [-7.847, 2.776, 16.879], [-3.683, 6.38, 16.879], [2.587, 7.577, 16.886], [-0.55, 6.984, 16.891], [-1.596, 3.965, 16.894], [-4.72, 3.371, 16.896], [1.882, 2.764, 18.201], [6.049, 6.372, 18.208], [2.926, 5.77, 18.202], [-0.201, 5.171, 18.214], [-3.328, 4.571, 18.221], [-1.243, 2.156, 18.216], [-4.371, 1.558, 18.216], [0.84, 8.185, 18.219], [-2.289, 7.583, 18.215], [-5.42, 6.977, 18.21], [-6.461, 3.973, 18.217], [-9.586, 3.367, 18.206], [1.19, 6.374, 19.605], [-2.986, 2.761, 19.613], [-6.109, 2.162, 19.612], [-0.899, 8.787, 19.609], [-4.027, 8.18, 19.604], [-1.941, 5.776, 19.614], [-5.069, 5.17, 19.611], [-8.195, 4.57, 19.611], [-0.899, 0.353, 19.606], [4.317, 6.972, 19.611], [3.273, 3.966, 19.603], [0.147, 3.366, 19.603], [1.533, 4.567, 20.993], [-2.638, 0.96, 21.005], [2.58, 7.584, 21.005], [-0.549, 6.978, 21.0], [-3.677, 6.369, 21.006], [-1.598, 3.967, 21.006], [-4.72, 3.366, 21.02], [-7.845, 2.766, 21.004], [-2.636, 9.381, 21.001], [4.663, 5.17, 20.996], [-6.804, 5.769, 21.001], [0.488, 1.556, 20.998]]}}], "notes_on_the_results": {"notes": ["in cell 1 the two interfaces together are rich in the semiconductor's anions, as the search could choose among a face's endings and add atoms; a real contact with fewer to draw on could have another barrier", "at electron barriers under 0.18 eV the Fermi level is inside r²SCAN's own conduction band, whose electrons may hold the barrier up", "a negative interface energy may mean that the two crystals gain by reacting, or may come from where a free chemical potential was put in its range. The barrier is that of the arrangements found, and another search could give a different one", "the search could add or remove atoms at the chemical potentials given, as if from a reservoir, and the interface energy includes what that gained; had the two crystals been their only source, with pure elements left over, the same cells would give 1.01 J/m², or less if those elements reacted in turn", "the calculated gap is 0.2 to 0.4 eV narrower than the measured one"]}, "run_times": ["structure search with the learned potential PET-MAD, 2 runs (125 to 215 atoms): 680 to 1,087 s each on 16 vCPUs (AMD EPYC).", "r²SCAN relaxation in our DFT code (215 atoms): 390 s on 16 vCPUs (AMD EPYC).", "r²SCAN single point in our DFT code (215 atoms): 519 s on 60 vCPUs (AMD EPYC)."]}